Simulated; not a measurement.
{"formula": "Ca3Rh4Sb4", "space_group": "Immm", "property": "relaxed structure and formation energy", "method": {"name": "r²SCAN", "program": "dft", "known_error": "On compounds other than oxides and halides in our tests, it missed measured formation enthalpies by 0.06 eV per atom and volumes by 1.6% on average. Its competing phases and elements may have used any of our builds. Put on one zero, their energies agreed within 0.13 meV per atom in nine of ten, but about one magnetic run in fifty ended in another state."}, "notes": ["A learned potential took the relaxation's first steps, and DFT finished it. No distortion of lower symmetry was looked for, except any that an order of spins or orbitals brings, so the crystal may be unstable against one.", "The values with spin–orbit coupling rest on a further run, with no atom moved. All the others leave it out.", "The hull is built from a list of measured and predicted phases of these elements, in the same method. Most of those were relaxed by a learned potential and then loosely by DFT, which in a few left the potential's cell as it was.", "In our tests the cohesive energies of 22 transition metals missed by 0.4 eV per atom on average, and a compound carries its elements' errors in proportion.", "The states at the Fermi level are averaged over about 0.1 eV.", "A label such as Ca1 counts that element's sites, in the structure's order.", "The formation energy is relative to fcc Ca, fcc Rh and rhombohedral Sb.", "Our list of phases has no other structure of this formula, so none was compared."], "structure": {"cell": {"a": 4.367, "b": 7.421, "c": 14.263}, "sites": [["Ca", "2a", 0, 0, 0], ["Ca", "4j", 0.5, 0, 0.374], ["Rh", "8l", 0, 0.3027, 0.3215], ["Sb", "4h", 0, 0.2003, 0.5], ["Sb", "4i", 0, 0, 0.2202]], "relaxed_in": "r²SCAN", "before_relaxation": {"source": "a calculated one from the Alexandria database", "space_group": "Immm", "cell": {"a": 4.392, "b": 7.465, "c": 14.369}, "sites": [["Ca", "2a", 0, 0, 0], ["Ca", "4j", 0.5, 0, 0.3738], ["Rh", "8l", 0, 0.3019, 0.3216], ["Sb", "4h", 0, 0.2003, 0.5], ["Sb", "4i", 0, 0, 0.2192]]}}, "values": {"formation_energy_eV_per_atom": -0.806, "energy_above_hull_meV_per_atom": 65, "cohesive_energy_eV_per_atom": 4.28, "band_gap_eV": 0.0, "states_at_fermi_level_per_eV_per_atom": 0.66, "unenhanced_sommerfeld_coefficient_mJ_per_K2_per_mol_of_atoms": 1.56, "density_g_per_cm3": 7.32, "volume_Å3_per_atom": 21.01, "magnetic_order": "none", "formation_energy_with_spin_orbit_eV_per_atom": -0.803, "band_gap_with_spin_orbit_eV": 0.0, "states_at_fermi_level_with_spin_orbit_per_eV_per_atom": 0.66, "dimensions_of_bonding": 3, "is_polar": false, "nearest_neighbours_Å": {"Rh–Sb": 2.66, "Ca–Sb": 3.1}, "neighbours": {"Ca1": "6 Sb (4 at 3.12 and 2 at 3.14 Å) [octahedron]", "Ca2": "6 Sb (2 at 3.10 and 4 at 3.19 Å), 6 Rh (2 at 3.15 and 4 at 3.22 Å) and 1 Ca at 3.60 Å", "Rh": "4 Sb (1 at 2.66, 1 at 2.67 and 2 at 2.70 Å), 3 Rh (1 at 2.93 and 2 at 3.09 Å) and 3 Ca (1 at 3.15 and 2 at 3.22 Å)", "Sb1": "2 Rh at 2.66 Å (147° apart), 1 Sb at 2.97 Å and 6 Ca (2 at 3.12 and 4 at 3.19 Å)", "Sb2": "6 Rh (2 at 2.67 and 4 at 2.70 Å) and 3 Ca (2 at 3.10 and 1 at 3.14 Å)"}, "lowest_mixture_of_other_formulas": [{"formula": "Ca4Rh7Sb6", "space_group": "Im-3m", "share_of_atoms": 0.883, "formation_energy_eV_per_atom": -0.829, "structure_is_from": "Alexandria"}, {"formula": "Ca5Sb4", "space_group": "Cmce", "share_of_atoms": 0.117, "formation_energy_eV_per_atom": -1.189, "structure_is_by_analogy": true}], "energy_above_that_mixture_meV_per_atom": 65}, "notes_on_the_results": {"notes": ["No lower state came from starting with parallel or opposed spins."]}, "run_times": {"relaxation_and_ground_state": ["The learned potential PET-MAD, first guess at the structure, which DFT may not use (11 atoms): 14 s on 4 vCPUs (Intel Xeon).", "r²SCAN single point, 9 runs (11 atoms): from 11 s (135 k-points, light settings) to 28 s (135 k-points, spin-polarised, light settings) on 4 vCPUs (AMD EPYC), summing to 2.6 min.", "r²SCAN single point, 4 runs: from 9 s (11 atoms, 432 k-points) to 18 s (22 atoms, 96 k-points, spin-polarised, light settings) on 16 vCPUs (AMD EPYC), summing to 52 s.", "r²SCAN relaxation (11 atoms, 160 k-points, 6 steps): 13 s on 16 vCPUs (AMD EPYC).", "r²SCAN single point with band energies (11 atoms, 192 k-points, bands at 175 k-points): 19 s on 16 vCPUs (AMD EPYC).", "r²SCAN single point with density of states (11 atoms, 80 k-points, 640-point k-mesh for the density of states): 12 s on 16 vCPUs (AMD EPYC).", "r²SCAN+SOC single point with density of states (11 atoms, 80 k-points, 640-point k-mesh for the density of states): 35 s on 16 vCPUs (AMD EPYC).", "Together these used 46 vCPU-minutes."]}}